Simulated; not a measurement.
{"formula": "RbSm3F10", "space_group": "Fm-3m", "property": "lattice thermal conductivity", "of": {"temperature_K": 600}, "method": {"name": "the phonons' Boltzmann equation with three-phonon, four-phonon and isotope scattering, and wave-like tunnelling between branches, on forces from r²SCAN", "program": "Our DFT code, phono3py 4.13 and FourPhonon 1.3, with our own scripts for the force constants", "known_error": "In our test of r²SCAN near 300 K on 7 crystals with such strongly damped phonons, it was typically a factor of 1.4 from the measured value, and mostly too low."}, "notes": ["The conductivity is a mean over directions, for the perfect lattice as it is at 0 K, whether or not that survives to this temperature.", "The force constants were fitted to the forces in 28 randomly displaced supercells, with Born charges found by perturbation theory in our DFT code with r²SCAN.", "The strongest bonds set the cubic forces' share, which says little of a loosely held atom.", "The carriers' medians are weighted by the heat that each mode carries, and that of the free path needn't be the product of the other two. These medians follow whichever modes still carry the heat, so more scattering can raise them.", "Branches are counted from the lowest at each wavevector.", "The phonons' mesh has 125 wavevectors, and a listed mode's share of the heat is that of all its equivalent wavevectors together. The modes nearest Γ also stand for the longer waves that the mesh misses, so their shares, and those of the lowest frequencies, depend on the mesh. The four-phonon rates are sampled at random, so the lifetime and share of a mode that is scattered mostly that way can be far off.", "Tunnelling between branches is in the conductivity, and is left out of the shares of the heat and of the medians.", "The 4f levels of Sm, which scatter phonons and hold heat in a real crystal, are left out.", "An element's sites are numbered in the order in which the structure lists them.", "Wavevectors q are in the reciprocal axes of the conventional cell.", "Our tests of these vibrations against measurement had no crystal with a partly filled 4f shell in the core.", "The remaining notes are on the crystal's structure and ground state.", "Sm is calculated as trivalent, with its 4f electrons held in the core, so their moment and levels are left out. Its PAW file is pslibrary's, regenerated with an added f projector that was set by agreement with VASP.", "Sm's empty 4f level may really lie below the conduction band, and narrow the gap.", "The gap in r²SCAN is usually too narrow, unless a real 4f level lies inside it."], "caution": "Some of these results are doubtful; see the notes after them.", "structure": {"cell": {"a": 11.871}, "sites": [["Rb", "8c", 0.25, 0.25, 0.25], ["Sm", "24e", 0.2604, 0, 0], ["F", "32f", 0.3892, 0.3892, 0.3892], ["F", "48h", 0, 0.1659, 0.1659]], "relaxed_in": "r²SCAN", "starting_structure": "a measured one from the Crystallography Open Database"}, "values": {"conductivity_W_per_m_K": 1.6, "isotopically_pure_conductivity_W_per_m_K": 1.6, "conductivity_in_100_nm_grains_W_per_m_K": 1.3, "frequency_below_which_heat_is_carried_in_100_nm_grains_cm-1": {"50%": 48, "90%": 178}, "percent_of_heat_by_the_lowest_three_branches_in_100_nm_grains": 69, "lattice_thermal_diffusivity_mm2_per_s": 0.58, "isochoric_heat_capacity_MJ_per_m3_K": 2.68, "heat_carriers": {"median_free_path_nm": 22, "median_speed_km_per_s": 2.4, "median_lifetime_ps": 5.5, "percent_of_heat_capacity_that_carries_half_the_heat": 0.35}, "frequency_below_which_heat_is_carried_cm-1": {"50%": 45, "90%": 130}, "percent_of_heat_by_frequency_cm-1": {"0 to 25": 27, "25 to 50": 43, "50 to 75": 11, "75 to 100": 5, "100 to 125": 4, "125 to 150": 1, "150 to 175": 1, "175 to 200": 3, "200 to 225": 2, "over 225": 4}, "percent_of_heat_by_branch": {"1": 32, "2": 30, "3": 14, "4": 4, "5": 0, "6": 0, "7 to 84": 20}, "modes_that_carry_the_most_heat": [{"branch": 1, "at": "q = (1/5, 1/5, 1/5)", "equivalent_wavevectors": 8, "frequency_cm-1": 25, "speed_km_per_s": 2.4, "lifetime_ps": 22, "percent_of_heat": 13.6}, {"branch": 2, "at": "q = (1/5, 1/5, 1/5)", "equivalent_wavevectors": 8, "frequency_cm-1": 25, "speed_km_per_s": 2.4, "lifetime_ps": 22, "percent_of_heat": 13.6}, {"branch": 3, "at": "q = (1/5, 1/5, 1/5)", "equivalent_wavevectors": 8, "frequency_cm-1": 48, "speed_km_per_s": 4.4, "lifetime_ps": 5.5, "percent_of_heat": 11.9}, {"branch": 2, "at": "q = (2/5, 0, 0)", "equivalent_wavevectors": 6, "frequency_cm-1": 31, "speed_km_per_s": 2.5, "lifetime_ps": 12, "percent_of_heat": 5.7}, {"branch": 1, "at": "q = (2/5, 0, 0)", "equivalent_wavevectors": 6, "frequency_cm-1": 31, "speed_km_per_s": 2.5, "lifetime_ps": 12, "percent_of_heat": 5.7}, {"branch": 1, "at": "q = (2/5, 2/5, 0)", "equivalent_wavevectors": 12, "frequency_cm-1": 38, "speed_km_per_s": 2.1, "lifetime_ps": 10, "percent_of_heat": 5.7}, {"branch": 2, "at": "q = (3/5, 1/5, 1/5)", "equivalent_wavevectors": 24, "frequency_cm-1": 48, "speed_km_per_s": 2.2, "lifetime_ps": 3.8, "percent_of_heat": 4.3}, {"branch": 1, "at": "q = (3/5, 1/5, 1/5)", "equivalent_wavevectors": 24, "frequency_cm-1": 46, "speed_km_per_s": 1.9, "lifetime_ps": 4.6, "percent_of_heat": 3.8}], "heat_capacity_weighted_anharmonic_linewidth_percent_of_frequency": 7.9, "cubic_forces_at_classical_thermal_displacements_percent_of_harmonic": 27, "four_phonon_percent_of_heat_carrying_phonons_scattering": 19, "tunnelling_percent_of_conductivity": 32}, "ground_state": {"method": "r²SCAN", "program": "our DFT code", "energy_above_hull_meV_per_atom": 0, "magnetic_order_without_4f_moments": "none"}, "notes_on_the_results": {"notes": ["The conductivity would be 19% higher without four-phonon scattering, and unchanged in the relaxation-time approximation.", "Our own correction for the longest sound waves, which phono3py's mesh samples poorly, gives 16% of the conductivity.", "The grains' walls are taken to scatter every phonon. The conductivity in grains includes 0.50 W/(m K) of tunnelling, which was calculated again with the walls' scattering added to the modes' widths.", "Tunnelling isn't calculated again for the mean values without four-phonon scattering and with one isotope of each element, but is held at 0.50 W/(m K).", "By the fitted force constants, the lowest optical mode at Γ is 53 cm⁻¹, with 69% of its kinetic energy on Sm and 31% on F (27% on F2); and the lowest mode of the waves that double the cell, at X, is 47 cm⁻¹, moving the atoms mostly across the wavevector, with 68% of its kinetic energy on Sm and 32% on F (26% on F2). A mode can be low because its atoms are heavy, so these shares needn't show which atom is held most loosely.", "At 600 K its phonons are strongly damped. Heat then also shifts their frequencies, which is left out, and can change the value by a third or more.", "A separate calculation of its harmonic spectrum, by frozen waves, found no imaginary mode at its own wavevectors."]}, "run_times": {"this_property": ["Drawing of randomly displaced supercells: 2 s on 4 vCPUs (AMD EPYC).", "Our DFT code, r²SCAN single point, 30 runs: from 11 s (112 atoms, 2 k-points) to 35 s (112 atoms, 2×2×2 k-mesh) on 16 vCPUs (AMD EPYC), summing to 9.0 min.", "Our DFT code, r²SCAN single point, 2 runs (84 atoms, 2 k-points): 25 s each on 4 vCPUs (AMD EPYC).", "Our DFT code, r²SCAN DFPT permittivity and Born charges with their ground state (28 atoms, 3×3×3 k-mesh): 33 s on 16 vCPUs (AMD EPYC).", "phono3py and FourPhonon, phonon Boltzmann transport with three-phonon scattering and randomly sampled four-phonon processes, after a fit of force constants to given forces (28 atoms, 125 three-phonon q-points): 81 s on 16 vCPUs (AMD EPYC).", "Together these used 3.0 vCPU-hours."]}}